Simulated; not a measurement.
{"defect": "a dangling bond on Si, backed by three N", "passivant": "Al in place of the Si", "place": "1.0 Å into the amorphous Si₃N₄ from interface 2, the N face, (000-1), of Al₀.₂₅Ga₀.₇₅N under Si₃N₄", "stack": "Si₃N₄ on the polar faces of Al₀.₂₅Ga₀.₇₅N", "series": ["one dangling bond's passivants (at H168, a dangling bond on Si, backed by three N) in a stack of Si₃N₄ on the polar faces of Al₀.₂₅Ga₀.₇₅N, by the passivant", "Al in place of the X (X is the site's own atom), at the dangling bond that H168 leaves in a stack of Si₃N₄ on the polar faces of Al₀.₂₅Ga₀.₇₅N, and in stacks of the same bonding, by the channel's share of Al"], "model": "The clean cell has 292 atoms and is 11.5 × 11.5 Å in the plane. It repeats 12 Å of Al₀.₂₅Ga₀.₇₅N and 11 Å of amorphous Si₃N₄, with no vacuum. In the plane the Al₀.₂₅Ga₀.₇₅N has r²SCAN's lattice constant of GaN (a = 3.184 Å). About a quarter of each plane's cations are Al, at random, but its band edges are an ordered alloy's. The film is one small network of about 3.0 g/cm³, which stands in for the glass. 10% of its atoms are H, which its band edges and permittivity leave out. Interface 1 has ten Ga–N and three Al–N bonds to the film. Interface 2 has seven N–Si bonds to the film, with three threefold N atoms left unbonded to it. Both faces' bonding was chosen by counting electrons, to fill every bond and to offset the crystal's polarisation. In r²SCAN the highest filled level, which lies mostly on N in the film, is 0.5 eV over the channel's valence edge. The cell has one twofold N atom, five fourfold N atoms and one fivefold Si atom. The cell has the bonds of a model of Si₃N₄ on the polar faces of GaN. That is one of 48 networks that were annealed by switching bonds under a model of springs, with 21 H atoms on chosen sorts of site. The learned potential PET-MAD relaxed the lowest, and r²SCAN chose among eight for a low energy, a clean gap, a small field in the channel and a usual density. The cell was aged until 47 anneals and pushes with PET-MAD proposed nothing that r²SCAN put 0.01 eV lower. r²SCAN then relaxed its atoms and its period. A real interface has many local structures, and this is only one.", "method": "Plane-wave PAW DFT in our DFT code, with waves that fade out about a cutoff of 510 eV and end at 561, the one k-point (¼, ¼, ¼) and 0.01 eV of Gaussian smearing. The meta-GGA r²SCAN and the screened hybrid HSE06 each relaxed all the atoms, at a fixed lattice. The learned potential PET-MAD, which knows no charge, relaxed 12 starts of the bare defect and 17 with the passivant, and proposed their forms. Rough neutral single points, and then the relaxed states' orbitals, suggested which charges could be stable with the Fermi level between about 0.0 and 5.0 eV on HSE06's scale below. No charge past ±4 was tried, nor past ±2 in a cell that differs from the clean one only by an O atom or an added H. r²SCAN relaxed the likeliest forms, and any that were built by rule, with the charge +1, 0 or −1 when bare and +2, +1, 0 or −1 with the passivant. HSE06 relaxed the lowest of them, and further starts. Each charge's lowest state was then solved again with a free spin and a search for lower electronic states. A charge counts only if it stays at the defect, and its periodic images are removed by this study's own solution of Komsa and Pasquarello's model for layered dielectrics. The single points are only of the charges that HSE06 holds. So small a cell can't show a shallow level. A layer's band edges are calculated apart, in the same functional on a k-mesh, and lined up by the potential at its inner atoms. They are the bulk material's, and lack a thin layer's confinement, though a monolayer's are those of the lone sheet. A crystal's have r²SCAN's shift from spin–orbit coupling, which nothing else has, and a glass's lie in the tails of its bands. No energy has vibrations or temperature.", "known_errors": "Against 10 measured activation energies of H₂'s reaction with dangling bonds and of the H's loss, with zero-point terms, HSE06 was 0.35 eV off on average (16% of their size). That missed our marks, but beat predicting no change between like cases. The others' mean misses were: HISS 0.36 eV (17%), r²SCAN 0.39 eV (18%). At the Si and Ge of a channel, its barriers counted from H₂ in the gas were on average 0.33 eV too low (21%), and its energies to free an H atom 0.48 eV too high (18%). Some of the measured barriers count from H₂ dissolved in the oxide, which could move that first error by 0.1 eV (6%) either way. Those are all in Si, SiGe, SiC or SiO₂, and no other material's, passivant's or step's energy was checked. r²SCAN's anharmonic X–H stretches were on average 2.6% from 12 measured ones, some of them on free surfaces. That failed our check, as it did no better between like cases than predicting no change. Against 10 measured levels of dangling bonds at Si and SiC under SiO₂, HSE06 was 0.58 eV off on average (28% of the gap). That failed our check, as it did no better between like cases than predicting no change. On Si its +1/0 levels were on average 0.31 eV too low (28%), and its 0/−1 levels 0.13 eV too high (12%). On SiC those of a C adatom over a second-layer C, which may not be the measured centre, were 2.01 eV too high (62%). On the hollow site, which was tried afterwards, its +1/0 level was 0.43 eV too low (13%), and its 0/−1 level 0.92 eV too high (28%). Against 46 measured levels of main-group defects in bulk crystals, placed in the middle of such stacks' channels, HSE06 gave a value for 43, and was 0.13 eV off on average (7% of the gap). That missed our marks, but beat predicting no change between like cases. Against 24 measured levels of transition metals placed likewise, HSE06 was 0.18 eV off on average (13% of the gap). That passed our check. Against 9 measured levels in insulators, which are less surely assigned, HSE06 gave a value for 7, and was 0.54 eV off on average (8% of the insulator's calculated gap), mostly too low. That missed our marks, but beat predicting no change between like cases. Against 36 measured valence offsets at insulators, HSE06 was 0.73 eV off on average (36% of their size), mostly too low. That missed our marks, but beat predicting no change between like cases. HSE06's isotropic hyperfine couplings were a median of 22% from 9 measured ones. That missed our marks, but beat predicting no change between like cases. This stack's HSE06 barrier for holes from Al₀.₂₅Ga₀.₇₅N into amorphous Si₃N₄, at its (0001) face, is 0.83 eV (19% of the latter layer's calculated gap) under one laboratory's measurement. This stack's HSE06 barrier for electrons from Al₀.₂₅Ga₀.₇₅N into amorphous Si₃N₄, at its (0001) face, is 0.70 eV (94%) over one laboratory's measurement. At the nitride's K centre (a dangling bond on Si with three N behind it), HSE06 had the neutral's spin on that Si, as measured, at 6 of 6 sites, and the measured negative U at 2 of 6 sites (with no value at 1). The mean of its two levels was 1.22 eV too low (27% of the gap). This is no independent check. A 4×4 k-mesh moved r²SCAN's formation energies of seven defects by up to 0.03 eV (about 1%) in a stack on Si that is 12 Å wide, and a Si vacancy's by 0.18 eV (about 5%) in one of 11 Å. The search for forms had one round unless the method says two, and it can miss a lower one, above all in a glass. After one round, a harder search put some charge over 0.1 eV lower in r²SCAN in 18 of 70 random defects, by 0.55 eV on average (19% of those formation energies) and up to 1.3. After two, a third round did so in 8 of 50 others, by 0.47 eV on average (23% of those formation energies) and up to 1.0. A state with fewer than two unpaired electrons had our DFT code's light search for lower electronic states, and its standard one lowered none of 180 such states. In 139 defects, VASP's r²SCAN levels on the same structures differed by 0.02 eV on average (0.8% of the first layer's HSE06 gap). In 73 cases drawn at random, a wider search from another seed found a passivated form over 0.1 eV lower in r²SCAN for 21, by up to 3.44 eV (74% of its binding energy). In 69 cases, VASP's r²SCAN binding energy on the same structures differed by 0.03 eV on average (0.5%).", "notes": ["In HSE06 the valence band of amorphous Si₃N₄ reaches into the gap of Al₀.₂₅Ga₀.₇₅N, to 0.53 eV, so a level or a Fermi level under that lies in that band.", "With the passivant: None of the other charges that were tried gave HSE06 a deep level in that range. This cell can't show a shallow level."], "conventions": "Edges, levels and orbitals count from each functional's own valence edge of Al₀.₂₅Ga₀.₇₅N, where that layer comes nearest to the bare defect. A built-in field makes that edge vary with depth, which moves any energy that changes the charge. A binding energy is what it takes to remove the passivant, and a reaction energy is negative where passivation gives energy off. A solid element has its r²SCAN structure, a dense k-mesh, and no spin unless it's Cr, Mn, Fe, Co or Ni. A hybrid's energy for a metal is a doubtful zero, as the program often warned there of an unstable state, and its search lowered Co and Ni by 0.1 to 0.3 eV an atom. An energy at an edge or at mid-gap has the Fermi level there in Al₀.₂₅Ga₀.₇₅N, and each defect in its lowest held charge. Atoms keep their numbers in the clean stack, added ones follow those, and z runs across the layers. Each near atom is at its periodic image nearest the defect, so a bond may cross the cell's edge. An IAO charge is an atom's charge in our DFT code's intrinsic atomic orbitals.", "band_edges_eV": {"HSE06": {"Al₀.₂₅Ga₀.₇₅N": {"valence": 0.0, "conduction": 3.72}, "amorphous Si₃N₄": {"valence": 0.53, "conduction": 4.98}}, "HISS": {"Al₀.₂₅Ga₀.₇₅N": {"valence": 0.0, "conduction": 4.6}, "amorphous Si₃N₄": {"valence": 0.49, "conduction": 5.76}}, "TASK": {"Al₀.₂₅Ga₀.₇₅N": {"valence": 0.0, "conduction": 3.68}, "amorphous Si₃N₄": {"valence": 0.62, "conduction": 5.13}}, "r²SCAN": {"Al₀.₂₅Ga₀.₇₅N": {"valence": 0.0, "conduction": 2.9}, "amorphous Si₃N₄": {"valence": 0.61, "conduction": 4.17}}, "G₀W₀ from HSE06, in the bulk crystal, on HSE06's scale, with no like correction to the defect's levels": {"known_error": "G₀W₀'s edges aren't shown to be better than the hybrids'. It has no vertex terms or vibrations, its gap of Si is 1.41 eV, or 26% over the 1.12 measured at room temperature, and a start from r²SCAN made seven crystals' gaps 6 to 15% narrower.", "Al₀.₂₅Ga₀.₇₅N": {"valence": -0.83, "conduction": 3.66}}}, "reaction_energy_at_mid-gap_eV": {"exchanging atoms with fcc Al and Si": {"HSE06": -0.56, "HISS": -0.73, "r²SCAN": -0.8}}, "effect on the gap of Al₀.₂₅Ga₀.₇₅N": {"bare, it has a deep level in the gap; with the passivant, it is neutral across the gap": ["HSE06", "HISS", "r²SCAN"]}, "lowest_held_charges_as_the_Fermi_level_rises_through_that_gap": {"bare": {"HSE06": ["+1", "0", "−1"], "HISS": ["+1", "0", "−1"], "TASK": ["+1", "0", "−1"], "r²SCAN": ["+1", "0"]}, "passivated": {"HSE06": ["0"], "HISS": ["0"], "r²SCAN": ["0"]}}, "charge_transition_levels_eV": {"bare": {"+1/0": {"HSE06": 3.23, "HISS": 3.58, "TASK": 2.84, "r²SCAN": 2.54}, "0/−1": {"HSE06": 3.44, "HISS": 4.03, "TASK": 3.32, "r²SCAN": 2.93}}, "passivated": "No deep level was found."}, "agreement_of_the_functionals": {"all_give_the_reaction_with_the_elements_one_sign": true, "all_give_one_effect_on_the_gap": true}, "bare_at_mid-gap_in_HSE06": [{"charge": "+1", "net_spin_moment_mu_B": 0, "atoms": [{"atom": "Si167", "bonds_angstrom": {"N259": 1.722, "N248": 1.753, "N8": 1.784, "N7": 1.938}, "bond_angles_degrees": [94.6, 105.6, 111.0, 113.3, 114.6, 116.6], "iao_charge": 1.46, "iao_charge_in_the_clean_stack": 1.28}], "new_bonds_angstrom": {"N7–Si167": 1.94}, "largest_move_of_a_host_atom_angstrom": {"within 5 Å": 1.27, "beyond": 0.14}, "included_correction_for_periodic_images_eV": 0.1}], "passivated_in_HSE06": [{"charge": "0", "net_spin_moment_mu_B": 0, "atoms": [{"atom": "Al293", "bonds_angstrom": {"N248": 1.848, "N259": 1.849, "N8": 1.895, "N7": 2.172}, "bond_angles_degrees": [90.4, 105.2, 113.1, 113.5, 114.1, 118.3], "iao_charge": 1.13}], "new_bonds_angstrom": {"N7–Al293": 2.17, "N8–Al293": 1.89, "N248–Al293": 1.85, "N259–Al293": 1.85}, "largest_move_of_a_host_atom_angstrom": {"within 5 Å": 0.52, "beyond": 0.1}, "included_correction_for_periodic_images_eV": 0.0, "near_atoms_angstrom": {"Al293": [0.0, 0.0, 0.0], "N248": [1.39, 0.46, -1.13], "N259": [-1.64, -0.18, -0.84], "N8": [-0.34, 1.11, 1.5], "N7": [0.47, -1.67, 1.31], "Ga20": [-0.88, -0.62, 2.27], "Si195": [-1.23, -0.32, -2.48], "Si189": [1.01, 0.33, -2.83], "Ga26": [1.39, 1.71, 2.1], "Si219": [2.92, 0.71, -0.47], "Si188": [-2.73, -1.33, -0.22], "N10": [2.77, 0.55, 1.32], "N235": [0.28, -1.24, -2.88], "Ga25": [2.31, -1.33, 1.88], "N4": [-2.63, -1.19, 1.52], "N273": [-0.69, 1.21, -3.08], "H184": [1.45, -2.77, -1.3]}}], "higher_forms_with_the_passivant": {"charge 0": {"HSE06": [{"eV_higher": 0.06, "net_spin_moment_mu_B": 0, "new_bonds_angstrom": {"N8–Al293": 1.81, "N248–Al293": 1.82, "N259–Al293": 1.81}}], "r²SCAN": [{"eV_higher": 0.06, "net_spin_moment_mu_B": 0, "new_bonds_angstrom": {"N8–Al293": 1.81, "N248–Al293": 1.83, "N259–Al293": 1.81}}]}}, "charges_tried_and_not_held_with_the_passivant": {"HSE06": {"−1": "the charge or a change of bonds went elsewhere in the stack"}, "r²SCAN": {"+2": "a hole lay in the stack's own filled states, wholly or in part", "+1": "a hole lay in the stack's own filled states, wholly or in part", "−1": "the charge or a change of bonds went elsewhere in the stack"}}, "run_times": ["r²SCAN relaxation in our DFT code, 7 runs (291 to 292 atoms): 58 to 359 s each on 16 vCPUs (AMD EPYC, Intel Xeon).", "search of the defect's forms with the learned potential PET-MAD, 2 runs (291 atoms): 282 to 304 s each on 16 vCPUs (Intel Xeon).", "r²SCAN single point with a search for lower states in our DFT code, 4 runs (291 to 292 atoms): 137 to 439 s each on 16 vCPUs (AMD EPYC, Intel Xeon).", "r²SCAN rough single points on the proposed forms in our DFT code, 3 runs (291 atoms): 42 to 161 s each on 16 vCPUs (AMD EPYC 9755, Intel Xeon).", "HSE06 relaxation in our DFT code (292 atoms): 342 s on 16 vCPUs (AMD EPYC).", "HSE06 single point with a search for lower states in our DFT code, 4 runs (291 to 292 atoms): 37 to 44 s each on one H200.", "HSE06 relaxation in our DFT code, 3 runs (291 atoms): 22 to 30 s each on one H200.", "HISS single point with a search for lower states in our DFT code, 4 runs (291 to 292 atoms): 51 to 62 s each on one H200.", "TASK single point with a search for lower states in our DFT code, 4 runs (291 to 292 atoms): 134 to 349 s each on 16 vCPUs (AMD EPYC, Intel Xeon).", "r²SCAN relaxation in our DFT code, 5 runs (291 atoms): 16 to 32 s each on one H100.", "r²SCAN single point with a search for lower states in our DFT code (291 atoms): 12 s on one H100.", "HSE06 relaxation in our DFT code, 3 runs (291 atoms): 16 to 46 s each on one H100.", "HSE06 single point with a search for lower states in our DFT code (291 atoms): 41 s on one H100.", "HISS single point with a search for lower states in our DFT code (291 atoms): 58 s on one H100."]}